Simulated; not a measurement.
{"formula": "TiNbV", "space_group": "P4/nmm", "property": "magnetic ground state among collinear orders", "method": {"name": "r²SCAN", "program": "dft", "known_error": "On metals of V to Ni other than oxides and halides in our tests, it told rightly whether a magnet has a net moment or is an antiferromagnet in 82 of 96, made strong magnets' net moments 14% too large on average, and gave moments to 13 of 22 that have no magnetic order. Its competing phases and elements may have used any of our builds. Put on one zero, their energies agreed within 0.13 meV per atom in nine of ten, but about one magnetic run in fifty ended in another state."}, "notes": ["The moments are spins alone, and a site's is that within a sphere whose radius is about 0.4 of its atom's shortest bond.", "Plain r²SCAN's moments in the antiferromagnetic metals that we tested were about right where the measured ones are large, but 1 to 2 μB too high where those are about 2 μB or less. Plain r²SCAN also gives moments, small or large, to many metals that have no magnetic order.", "r²SCAN's large moments on V made several metals' volumes over 5% too large in our tests."], "caution": "Some of these results are doubtful; see the notes after them.", "structure": {"origin_choice": 2, "cell": {"a": 3.266, "c": 9.347}, "sites": [["Ti", "2c", 0.25, 0.25, 0.2373], ["Nb", "2c", 0.25, 0.25, 0.5826], ["V", "2c", 0.25, 0.25, 0.9327]], "relaxed_in": "r²SCAN", "starting_structure": "a calculated one from the Alexandria database"}, "values": {"magnetic_order": "antiferromagnetic", "kind_of_order_is_decided_in_this_method": true, "net_moment_μB_per_formula_unit": 0.0, "site_moments_μB": {"Ti": [0.27, -0.27], "Nb": [0.03, -0.03], "V": [1.69, -1.69]}, "list_of_orders": [{"order": "the ground state's order (spins opposed in all of the V–V pairs at 2.63 Å)", "energy_meV_per_magnetic_atom": -140}, {"order": "spins opposed in half of the V–V pairs at 2.63 Å", "energy_meV_per_magnetic_atom": -100}, {"order": "parallel spins (0.5 μB on V)", "energy_meV_per_magnetic_atom": 0}]}, "ground_state": {"method": "r²SCAN", "program": "dft", "energy_above_hull_meV_per_atom": 68}, "notes_on_the_results": {"notes": ["By their coarse meshes of k-points, the list's energies can be several meV off.", "Spins are opposed in all of the V–V pairs at 2.63 Å and in none at 3.27 Å. The spins form alternating (100) layers, 1.6 Å apart.", "This is the lowest state found from 19 collinear starts. The list's distances and energies, per V, are from rougher runs with fewer k-points, on one structure close to the final one. With the two compared states relaxed and with the full k-points, this state lies 88 meV per V below parallel spins."]}}